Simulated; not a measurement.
{"material": "amorphous Ga₀.₉In₀.₁O₁.₅ on Si", "family": "amorphous insulators on silicon, germanium and other cubic channels", "design": {"channel": "Si", "host": "Ga", "guest": "In", "share": 0.1, "nitrogen": 0}, "what": "one periodic stack of amorphous Ga₀.₉In₀.₁O₁.₅ and Si(001), with two interfaces", "formula": "Ga49In5O97Si88", "method": "A stack is periodic, with two abrupt interfaces on Si(001), and has no native oxide, interlayer, hydrogen or fixed charge. The insulator has just enough extra anions to take the electrons of the faces' cut bonds. The insulator was melted and quenched between the faces by the learned potential PET-MAD, with every mass set to 25 u, under restraints that keep the channel whole, its back bonds free of anions, the anions apart and the film unpolarised. Then r²SCAN relaxed it for up to about eight steps at one k-point, with the channel's inner planes held, and lined up the two sides by the potentials at their atoms. The insulator's edges are medians over 6 cells of the glass alone, which PET-MAD quenched and r²SCAN relaxed. They are from PBE0 with 1/ε∞ of exact exchange, in one snapshot of PET-MAD's zero-point and 300 K vibrations. The channel's edges are HSE06's at r²SCAN's lattice, with the valence edge raised as spin–orbit coupling raises r²SCAN's. The code is our DFT code, but for the channel's lattice and spin–orbit shift and the glass's ε∞, which are VASP's.", "check_against_measurements": {"summary": "This method failed its check, against internal photoemission from one group on 12 channels and photoemission from seven groups on silicon. Between channels, a change in the insulator's conduction edge over the channel's valence edge was 0.68 eV off (root mean square), where 0.5 was allowed and predicting no change gives 0.70. A change of insulator was 0.69 eV off for electrons, against 0.64, and 0.87 for holes, against 0.92. Without silica, both were about twice as far off as predicting no change. Against internal photoemission, the conduction edges of insulators other than silica lay 0.5 eV too low on silicon, on average, and 0.5 eV too high on germanium. Barriers for holes were 0.7 eV too high on average, and Al₂O₃'s and HfO₂'s on silicon 0.9 to 2.3 eV too high. Nine of the alloy channels weren't compared, SiGe among them. The channel's gap, which the barrier for electrons subtracts, is unchecked, as are the density, the permittivity and the bonds.", "properties": {}}, "caveats": ["The potential feels no long-range field, and it sets where the ions near the interface end up, and so the interface's dipole. Melting eight pairs again in r²SCAN moved their mean barriers by up to 0.7 eV, and the standard errors leave that out.", "A stack has a gap if r²SCAN gives it over 0.3 eV at its one k-point. The others are averaged in, and the mean is unsound if they are the majority.", "By our own rule, a cell is partly crystallised if its cations' strongest Bragg peak is over half a perfect crystal's. Glassy ones have 0.15 to 0.4 of it, and some lie between.", "The hybrid's gaps of these glasses can miss those of real films by about 2 eV either way. Silica's is 9.9 eV against a measured 8.9 (Afanas'ev and Stesmans, 2000)."], "this_stack": {"electron_barrier_ev": null, "hole_barrier_ev": null, "r2scan_gap_at_one_k_point_ev": 0.006}, "mean_of_all_stacks": {"electron_barrier_ev": null, "hole_barrier_ev": null, "percent_with_a_gap": 10.0}, "partly_crystallised": false, "strongest_bragg_peak_of_the_cations": 0.175, "mean_atom_of_the_channel_faces": {"bonds_to_insulator_anions": 2.0, "bonds_to_insulator_cations": 0.0, "bonds_along_the_face": 0.0, "share_with_under_four_bonds": 0.0}, "largest_force_left_ev_angstrom": 0.038, "quench_ps": 15.6, "structure_from_learned_potential": {"lattice_angstrom": [[10.88, 0.0, 0.0], [0.0, 10.88, 0.0], [0.0, 0.0, 31.908]], "sites_fractional": [["Si", 0.9822, 0.9602, 0.4307], ["Si", 0.2643, 0.2777, 0.4315], ["Si", 0.0132, 0.5144, 0.4275], ["Si", 0.2394, 0.7035, 0.4287], ["Si", 0.5363, 0.0072, 0.4332], ["Si", 0.7393, 0.2169, 0.4242], ["Si", 0.4924, 0.4699, 0.4279], ["Si", 0.7633, 0.7641, 0.4275], ["Si", 0.1219, 0.3708, 0.385], ["Si", 0.3741, 0.1179, 0.393], ["Si", 0.1321, 0.8616, 0.3883], ["Si", 0.3833, 0.6118, 0.3836], ["Si", 0.6283, 0.3624, 0.3837], ["Si", 0.8833, 0.1092, 0.3844], ["Si", 0.6262, 0.8716, 0.3838], ["Si", 0.8714, 0.6213, 0.385], ["Si", 0.9989, 0.2456, 0.3422], ["Si", 0.2507, 0.9974, 0.3454], ["Si", 0.9998, 0.748, 0.3425], ["Si", 0.2482, 0.496, 0.3412], ["Si", 0.4942, 0.2417, 0.3432], ["Si", 0.7497, 0.9975, 0.3407], ["Si", 0.4983, 0.748, 0.3418], ["Si", 0.7477, 0.4965, 0.342], ["Si", 0.125, 0.125, 0.2983], ["Si", 0.375, 0.375, 0.2983], ["Si", 0.125, 0.625, 0.2983], ["Si", 0.375, 0.875, 0.2983], ["Si", 0.625, 0.125, 0.2983], ["Si", 0.875, 0.375, 0.2983], ["Si", 0.625, 0.625, 0.2983], ["Si", 0.875, 0.875, 0.2983], ["Si", 0.0, 0.0, 0.2557], ["Si", 0.25, 0.25, 0.2557], ["Si", 0.0, 0.5, 0.2557], ["Si", 0.25, 0.75, 0.2557], ["Si", 0.5, 0.0, 0.2557], ["Si", 0.75, 0.25, 0.2557], ["Si", 0.5, 0.5, 0.2557], ["Si", 0.75, 0.75, 0.2557], ["Si", 0.125, 0.375, 0.2131], ["Si", 0.375, 0.125, 0.2131], ["Si", 0.125, 0.875, 0.2131], ["Si", 0.375, 0.625, 0.2131], ["Si", 0.625, 0.375, 0.2131], ["Si", 0.875, 0.125, 0.2131], ["Si", 0.625, 0.875, 0.2131], ["Si", 0.875, 0.625, 0.2131], ["Si", 0.0, 0.25, 0.1705], ["Si", 0.25, 0.0, 0.1705], ["Si", 0.0, 0.75, 0.1705], ["Si", 0.25, 0.5, 0.1705], ["Si", 0.5, 0.25, 0.1705], ["Si", 0.75, 0.0, 0.1705], ["Si", 0.5, 0.75, 0.1705], ["Si", 0.75, 0.5, 0.1705], ["Si", 0.125, 0.125, 0.1279], ["Si", 0.375, 0.375, 0.1279], ["Si", 0.125, 0.625, 0.1279], ["Si", 0.375, 0.875, 0.1279], ["Si", 0.625, 0.125, 0.1279], ["Si", 0.875, 0.375, 0.1279], ["Si", 0.625, 0.625, 0.1279], ["Si", 0.875, 0.875, 0.1279], ["Si", 0.0027, 0.998, 0.0815], ["Si", 0.2539, 0.2457, 0.0844], ["Si", 0.0032, 0.497, 0.087], ["Si", 0.2494, 0.7528, 0.0835], ["Si", 0.4959, 0.0031, 0.0833], ["Si", 0.7582, 0.2469, 0.0854], ["Si", 0.5021, 0.502, 0.0838], ["Si", 0.7498, 0.7514, 0.0841], ["Si", 0.1239, 0.3679, 0.0445], ["Si", 0.3743, 0.131, 0.0365], ["Si", 0.1307, 0.8769, 0.0358], ["Si", 0.3784, 0.6306, 0.0405], ["Si", 0.6421, 0.3813, 0.0445], ["Si", 0.8809, 0.1279, 0.0383], ["Si", 0.6245, 0.8786, 0.0414], ["Si", 0.8837, 0.6243, 0.0453], ["Si", 0.995, 0.2709, 0.9943], ["Si", 0.274, 0.9831, 0.9889], ["Si", 0.0195, 0.7218, 0.9989], ["Si", 0.2282, 0.5119, 0.0052], ["Si", 0.5314, 0.2508, 0.0016], ["Si", 0.7229, 0.03, 0.999], ["Si", 0.4844, 0.7766, 0.9957], ["Si", 0.7898, 0.4825, 0.9998], ["O", 0.5304, 0.19, 0.6437], ["O", 0.6404, 0.2722, 0.8729], ["O", 0.4392, 0.3888, 0.8233], ["O", 0.3757, 0.3787, 0.4382], ["Ga", 0.7558, 0.9844, 0.5802], ["Ga", 0.7533, 0.9296, 0.9036], ["Ga", 0.984, 0.4755, 0.5264], ["O", 0.7958, 0.6802, 0.6297], ["O", 0.1357, 0.4745, 0.5521], ["O", 0.7542, 0.5537, 0.9572], ["In", 0.2849, 0.9713, 0.6999], ["Ga", 0.022, 0.6508, 0.8462], ["O", 0.3168, 0.3713, 0.6616], ["Ga", 0.186, 0.8839, 0.8977], ["O", 0.9752, 0.6164, 0.7032], ["O", 0.6548, 0.2936, 0.541], ["O", 0.4432, 0.0965, 0.8277], ["O", 0.7257, 0.1272, 0.8035], ["Ga", 0.4937, 0.0548, 0.5269], ["In", 0.1893, 0.1971, 0.905], ["O", 0.7337, 0.0892, 0.7171], ["O", 0.1575, 0.0421, 0.8604], ["Ga", 0.19, 0.6683, 0.7581], ["In", 0.5761, 0.4672, 0.5328], ["Ga", 0.8113, 0.7161, 0.5705], ["O", 0.2448, 0.9604, 0.6311], ["O", 0.7747, 0.9658, 0.9577], ["Ga", 0.9303, 0.4596, 0.6905], ["O", 0.2662, 0.4691, 0.9563], ["O", 0.3727, 0.9703, 0.5562], ["O", 0.2922, 0.2344, 0.5741], ["O", 0.9179, 0.8848, 0.5758], ["O", 0.5914, 0.5336, 0.6712], ["O", 0.3019, 0.8482, 0.8516], ["O", 0.6041, 0.0642, 0.5707], ["Ga", 0.5939, 0.9071, 0.6679], ["O", 0.3051, 0.7163, 0.4738], ["O", 0.551, 0.5156, 0.4711], ["O", 0.7168, 0.4674, 0.8167], ["O", 0.1186, 0.6077, 0.9877], ["O", 0.9846, 0.493, 0.8059], ["O", 0.6058, 0.5034, 0.8892], ["Ga", 0.1312, 0.1613, 0.758], ["Ga", 0.9801, 0.9905, 0.5293], ["Ga", 0.9953, 0.971, 0.8429], ["O", 0.2153, 0.7894, 0.715], ["O", 0.7038, 0.8361, 0.5505], ["Ga", 0.7521, 0.427, 0.8729], ["O", 0.878, 0.036, 0.8782], ["Ga", 0.4838, 0.3538, 0.6554], ["Ga", 0.2626, 0.0694, 0.583], ["O", 0.3783, 0.4584, 0.5341], ["O", 0.7846, 0.1812, 0.6143], ["Ga", 0.5539, 0.5216, 0.8217], ["O", 0.0567, 0.2573, 0.6215], ["O", 0.5712, 0.8813, 0.7855], ["O", 0.4453, 0.1912, 0.5017], ["Ga", 0.0544, 0.1772, 0.6732], ["Ga", 0.926, 0.8049, 0.7606], ["Ga", 0.8518, 0.0099, 0.6821], ["O", 0.8084, 0.2729, 0.4642], ["Ga", 0.6304, 0.4642, 0.7245], ["Ga", 0.2699, 0.4096, 0.8112], ["O", 0.6421, 0.0198, 0.8735], ["O", 0.8732, 0.3043, 0.8672], ["O", 0.871, 0.8627, 0.4412], ["O", 0.3843, 0.581, 0.9006], ["Ga", 0.3327, 0.6231, 0.5202], ["O", 0.3941, 0.8939, 0.987], ["O", 0.844, 0.4262, 0.641], ["Ga", 0.5685, 0.6687, 0.8998], ["Ga", 0.6257, 0.7428, 0.7619], ["O", 0.1619, 0.3339, 0.8506], ["O", 0.2296, 0.023, 0.7712], ["O", 0.566, 0.5759, 0.7631], ["O", 0.7065, 0.5699, 0.5658], ["O", 0.0344, 0.9996, 0.4763], ["Ga", 0.6284, 0.2227, 0.5949], ["O", 0.054, 0.7224, 0.7885], ["O", 0.5362, 0.8035, 0.627], ["O", 0.838, 0.0799, 0.5357], ["O", 0.5772, 0.3972, 0.6083], ["O", 0.2302, 0.0218, 0.9403], ["O", 0.124, 0.6114, 0.4378], ["O", 0.4977, 0.3517, 0.9667], ["Ga", 0.8355, 0.5335, 0.7819], ["Ga", 0.7074, 0.5195, 0.6216], ["Ga", 0.3265, 0.2957, 0.5183], ["O", 0.7235, 0.7629, 0.8982], ["Ga", 0.8995, 0.2968, 0.6052], ["O", 0.5081, 0.6787, 0.8417], ["O", 0.1096, 0.018, 0.5656], ["Ga", 0.7988, 0.2375, 0.5184], ["O", 0.8883, 0.3748, 0.9855], ["In", 0.3786, 0.8053, 0.5905], ["O", 0.3677, 0.2758, 0.8981], ["O", 0.1275, 0.5388, 0.6334], ["Ga", 0.1018, 0.6276, 0.5839], ["O", 0.997, 0.1952, 0.7963], ["O", 0.5922, 0.7704, 0.7054], ["O", 0.7936, 0.7008, 0.7749], ["O", 0.9535, 0.6297, 0.5544], ["O", 0.207, 0.2678, 0.4786], ["Ga", 0.9167, 0.7285, 0.6656], ["O", 0.1716, 0.6113, 0.8702], ["O", 0.5292, 0.941, 0.4823], ["O", 0.9893, 0.032, 0.6489], ["O", 0.2016, 0.1485, 0.7015], ["O", 0.9686, 0.1113, 0.7226], ["Ga", 0.7657, 0.1608, 0.8608], ["O", 0.6941, 0.7211, 0.4696], ["Ga", 0.2245, 0.6169, 0.9259], ["O", 0.9506, 0.7516, 0.9553], ["O", 0.8886, 0.852, 0.706], ["O", 0.9063, 0.3402, 0.5492], ["O", 0.2216, 0.7767, 0.9388], ["Ga", 0.3327, 0.6746, 0.848], ["O", 0.6234, 0.1387, 0.9861], ["Ga", 0.8414, 0.663, 0.9247], ["O", 0.2858, 0.5842, 0.7992], ["O", 0.0655, 0.7627, 0.6346], ["O", 0.5494, 0.3186, 0.7121], ["Ga", 0.0633, 0.9238, 0.6125], ["O", 0.7991, 0.4485, 0.7319], ["O", 0.2265, 0.3175, 0.7638], ["Ga", 0.5983, 0.0092, 0.8177], ["O", 0.2205, 0.553, 0.7171], ["O", 0.3466, 0.6763, 0.646], ["Ga", 0.4821, 0.2459, 0.8556], ["Ga", 0.5024, 0.6785, 0.6663], ["O", 0.5311, 0.719, 0.9527], ["O", 0.4832, 0.0069, 0.6984], ["O", 0.6396, 0.1139, 0.441], ["Ga", 0.2166, 0.3854, 0.7096], ["O", 0.9548, 0.477, 0.4718], ["O", 0.8941, 0.5755, 0.8785], ["Ga", 0.1924, 0.6604, 0.6704], ["Ga", 0.2975, 0.0002, 0.8229], ["Ga", 0.4168, 0.4245, 0.9245], ["O", 0.2369, 0.7054, 0.5617], ["In", 0.201, 0.3776, 0.6056], ["Ga", 0.8572, 0.1075, 0.7669], ["O", 0.0671, 0.234, 0.9522], ["O", 0.9214, 0.9527, 0.7905], ["O", 0.7372, 0.9539, 0.642], ["O", 0.4776, 0.7041, 0.5386], ["Ga", 0.5852, 0.1507, 0.6975], ["Ga", 0.5939, 0.7902, 0.5081], ["O", 0.0362, 0.8247, 0.8686], ["O", 0.0506, 0.3436, 0.6999], ["Ga", 0.0019, 0.3367, 0.8301]]}, "structure_after_r2scan": {"lattice_angstrom": [[10.88, 0.0, 0.0], [0.0, 10.88, 0.0], [0.0, 0.0, 31.908]], "sites_fractional": [["Si", 0.977, 0.9664, 0.4302], ["Si", 0.262, 0.2855, 0.4309], ["Si", 0.0107, 0.5206, 0.4276], ["Si", 0.2359, 0.7112, 0.4278], ["Si", 0.5315, 0.0164, 0.4319], ["Si", 0.7366, 0.2239, 0.4239], ["Si", 0.491, 0.4761, 0.4271], ["Si", 0.7572, 0.7711, 0.4271], ["Si", 0.1183, 0.3755, 0.3848], ["Si", 0.3705, 0.1233, 0.3926], ["Si", 0.1286, 0.8677, 0.388], ["Si", 0.3813, 0.6182, 0.3833], ["Si", 0.6268, 0.3678, 0.383], ["Si", 0.8809, 0.115, 0.3843], ["Si", 0.6218, 0.8773, 0.3833], ["Si", 0.867, 0.6254, 0.3856], ["Si", 0.9992, 0.2473, 0.3419], ["Si", 0.2504, 0.9994, 0.345], ["Si", 0.9987, 0.7488, 0.343], ["Si", 0.2484, 0.4978, 0.3416], ["Si", 0.4945, 0.2437, 0.3433], ["Si", 0.75, 0.9995, 0.3409], ["Si", 0.4986, 0.7498, 0.3413], ["Si", 0.7486, 0.4984, 0.3417], ["Si", 0.125, 0.125, 0.2983], ["Si", 0.375, 0.375, 0.2983], ["Si", 0.125, 0.625, 0.2983], ["Si", 0.375, 0.875, 0.2983], ["Si", 0.625, 0.125, 0.2983], ["Si", 0.875, 0.375, 0.2983], ["Si", 0.625, 0.625, 0.2983], ["Si", 0.875, 0.875, 0.2983], ["Si", 0.0, 0.0, 0.2557], ["Si", 0.25, 0.25, 0.2557], ["Si", 0.0, 0.5, 0.2557], ["Si", 0.25, 0.75, 0.2557], ["Si", 0.5, 0.0, 0.2557], ["Si", 0.75, 0.25, 0.2557], ["Si", 0.5, 0.5, 0.2557], ["Si", 0.75, 0.75, 0.2557], ["Si", 0.125, 0.375, 0.2131], ["Si", 0.375, 0.125, 0.2131], ["Si", 0.125, 0.875, 0.2131], ["Si", 0.375, 0.625, 0.2131], ["Si", 0.625, 0.375, 0.2131], ["Si", 0.875, 0.125, 0.2131], ["Si", 0.625, 0.875, 0.2131], ["Si", 0.875, 0.625, 0.2131], ["Si", 0.0, 0.25, 0.1705], ["Si", 0.25, 0.0, 0.1705], ["Si", 0.0, 0.75, 0.1705], ["Si", 0.25, 0.5, 0.1705], ["Si", 0.5, 0.25, 0.1705], ["Si", 0.75, 0.0, 0.1705], ["Si", 0.5, 0.75, 0.1705], ["Si", 0.75, 0.5, 0.1705], ["Si", 0.125, 0.125, 0.1279], ["Si", 0.375, 0.375, 0.1279], ["Si", 0.125, 0.625, 0.1279], ["Si", 0.375, 0.875, 0.1279], ["Si", 0.625, 0.125, 0.1279], ["Si", 0.875, 0.375, 0.1279], ["Si", 0.625, 0.625, 0.1279], ["Si", 0.875, 0.875, 0.1279], ["Si", 0.0011, 0.9999, 0.082], ["Si", 0.2525, 0.2466, 0.0847], ["Si", 0.9997, 0.4997, 0.0875], ["Si", 0.2488, 0.7527, 0.0834], ["Si", 0.4952, 0.0034, 0.0831], ["Si", 0.7559, 0.2497, 0.0855], ["Si", 0.5008, 0.5029, 0.0837], ["Si", 0.7474, 0.7533, 0.0844], ["Si", 0.1185, 0.3678, 0.0459], ["Si", 0.373, 0.1332, 0.0365], ["Si", 0.1284, 0.8782, 0.0366], ["Si", 0.3763, 0.63, 0.0395], ["Si", 0.6391, 0.3828, 0.0439], ["Si", 0.8778, 0.1294, 0.0389], ["Si", 0.6235, 0.8792, 0.0404], ["Si", 0.879, 0.6259, 0.0454], ["Si", 0.9891, 0.2734, 0.9959], ["Si", 0.272, 0.9836, 0.9912], ["Si", 0.0165, 0.7247, 0.0005], ["Si", 0.22, 0.5124, 0.0072], ["Si", 0.5303, 0.2503, 0.0016], ["Si", 0.7221, 0.0328, 0.9993], ["Si", 0.4809, 0.7782, 0.9958], ["Si", 0.7865, 0.4844, 0.0], ["O", 0.5014, 0.2199, 0.6389], ["O", 0.6432, 0.2833, 0.8718], ["O", 0.4416, 0.4003, 0.8253], ["O", 0.3741, 0.3852, 0.4362], ["Ga", 0.7404, 0.9969, 0.5781], ["Ga", 0.758, 0.9397, 0.9038], ["Ga", 0.9754, 0.4918, 0.5274], ["O", 0.7842, 0.698, 0.6286], ["O", 0.1259, 0.4919, 0.5537], ["O", 0.7511, 0.557, 0.9571], ["In", 0.2566, 0.981, 0.699], ["Ga", 0.018, 0.6611, 0.847], ["O", 0.3022, 0.3906, 0.6621], ["Ga", 0.1841, 0.8856, 0.9011], ["O", 0.9696, 0.6427, 0.7003], ["O", 0.6472, 0.3131, 0.5412], ["O", 0.4475, 0.1071, 0.8291], ["O", 0.7334, 0.1323, 0.802], ["Ga", 0.479, 0.0714, 0.5261], ["In", 0.1836, 0.1962, 0.9079], ["O", 0.6658, 0.06, 0.7041], ["O", 0.1581, 0.0513, 0.861], ["Ga", 0.1839, 0.686, 0.7612], ["In", 0.566, 0.4865, 0.533], ["Ga", 0.8034, 0.734, 0.5694], ["O", 0.2266, 0.9787, 0.629], ["O", 0.7809, 0.9752, 0.9575], ["Ga", 0.9205, 0.4843, 0.689], ["O", 0.2518, 0.4624, 0.9581], ["O", 0.3562, 0.9904, 0.5553], ["O", 0.2726, 0.2563, 0.5736], ["O", 0.9105, 0.8997, 0.5734], ["O", 0.5683, 0.5535, 0.6717], ["O", 0.2987, 0.8544, 0.8546], ["O", 0.5914, 0.0817, 0.5691], ["Ga", 0.5853, 0.9312, 0.6712], ["O", 0.2987, 0.7316, 0.473], ["O", 0.5525, 0.5211, 0.4698], ["O", 0.7191, 0.4748, 0.8142], ["O", 0.1136, 0.6093, 0.9882], ["O", 0.9808, 0.5068, 0.8043], ["O", 0.6191, 0.5211, 0.885], ["Ga", 0.1648, 0.184, 0.7648], ["Ga", 0.9683, 0.0073, 0.5287], ["Ga", 0.0014, 0.9781, 0.8437], ["O", 0.184, 0.8091, 0.7178], ["O", 0.6953, 0.8517, 0.548], ["Ga", 0.7641, 0.4433, 0.8706], ["O", 0.881, 0.0458, 0.8767], ["Ga", 0.471, 0.3866, 0.6539], ["Ga", 0.2468, 0.091, 0.5821], ["O", 0.3684, 0.4795, 0.5317], ["O", 0.7657, 0.2018, 0.6166], ["Ga", 0.5575, 0.5324, 0.8249], ["O", 0.0364, 0.2768, 0.6261], ["O", 0.5614, 0.8894, 0.7884], ["O", 0.4367, 0.2137, 0.5035], ["Ga", 0.0244, 0.2, 0.6791], ["Ga", 0.9222, 0.82, 0.7589], ["Ga", 0.8223, 0.0338, 0.6779], ["O", 0.8039, 0.2817, 0.4639], ["Ga", 0.6174, 0.4814, 0.7245], ["Ga", 0.2754, 0.4272, 0.8128], ["O", 0.6476, 0.0291, 0.873], ["O", 0.877, 0.313, 0.8634], ["O", 0.8669, 0.8677, 0.44], ["O", 0.376, 0.5702, 0.9016], ["Ga", 0.3227, 0.6453, 0.5212], ["O", 0.3926, 0.8964, 0.9858], ["O", 0.8309, 0.4485, 0.6404], ["Ga", 0.5747, 0.6789, 0.9005], ["Ga", 0.6187, 0.7558, 0.7624], ["O", 0.1646, 0.3432, 0.8477], ["O", 0.2438, 0.0378, 0.7746], ["O", 0.5594, 0.5899, 0.7653], ["O", 0.7001, 0.5888, 0.5642], ["O", 0.0256, 0.0084, 0.476], ["Ga", 0.6128, 0.2406, 0.5938], ["O", 0.0436, 0.7346, 0.7901], ["O", 0.5192, 0.8266, 0.6296], ["O", 0.8259, 0.0967, 0.5358], ["O", 0.5646, 0.4259, 0.6063], ["O", 0.2238, 0.02, 0.9422], ["O", 0.1234, 0.616, 0.4367], ["O", 0.4975, 0.3496, 0.9654], ["Ga", 0.8318, 0.5502, 0.7802], ["Ga", 0.6951, 0.5427, 0.6207], ["Ga", 0.3145, 0.3171, 0.5188], ["O", 0.7275, 0.773, 0.8988], ["Ga", 0.8827, 0.3145, 0.6064], ["O", 0.5021, 0.6888, 0.8452], ["O", 0.0913, 0.0473, 0.5658], ["Ga", 0.7898, 0.255, 0.5187], ["O", 0.8843, 0.3775, 0.9848], ["In", 0.3614, 0.8308, 0.5934], ["O", 0.3601, 0.2743, 0.8982], ["O", 0.1117, 0.5583, 0.6341], ["Ga", 0.0907, 0.6483, 0.5847], ["O", 0.0106, 0.2143, 0.7908], ["O", 0.577, 0.7893, 0.7071], ["O", 0.7887, 0.7183, 0.7745], ["O", 0.9454, 0.6478, 0.5534], ["O", 0.2013, 0.2815, 0.4776], ["Ga", 0.8991, 0.7571, 0.6649], ["O", 0.165, 0.6158, 0.8713], ["O", 0.5176, 0.9562, 0.4814], ["O", 0.9773, 0.0484, 0.6522], ["O", 0.1655, 0.1527, 0.7072], ["O", 0.8869, 0.159, 0.7144], ["Ga", 0.7663, 0.1708, 0.8604], ["O", 0.6841, 0.734, 0.4692], ["Ga", 0.2177, 0.6128, 0.9273], ["O", 0.9514, 0.7565, 0.956], ["O", 0.8717, 0.8757, 0.7062], ["O", 0.8978, 0.3554, 0.5502], ["O", 0.2257, 0.7724, 0.939], ["Ga", 0.3293, 0.6806, 0.8517], ["O", 0.6213, 0.139, 0.9849], ["Ga", 0.8394, 0.6693, 0.9268], ["O", 0.2834, 0.6008, 0.8007], ["O", 0.049, 0.7847, 0.6337], ["O", 0.5365, 0.3366, 0.7095], ["Ga", 0.0474, 0.9489, 0.6126], ["O", 0.7883, 0.4779, 0.7289], ["O", 0.2424, 0.3391, 0.7627], ["Ga", 0.5999, 0.0202, 0.8177], ["O", 0.2108, 0.5753, 0.7187], ["O", 0.3229, 0.7072, 0.6498], ["Ga", 0.4827, 0.256, 0.8576], ["Ga", 0.4816, 0.7031, 0.6684], ["O", 0.5277, 0.7235, 0.952], ["O", 0.4399, 0.0252, 0.6917], ["O", 0.6357, 0.1216, 0.4402], ["Ga", 0.206, 0.4104, 0.7105], ["O", 0.9521, 0.4872, 0.4723], ["O", 0.8916, 0.583, 0.8793], ["Ga", 0.1654, 0.6814, 0.673], ["Ga", 0.3044, 0.0057, 0.8267], ["Ga", 0.3976, 0.4188, 0.9281], ["O", 0.2264, 0.7252, 0.5624], ["In", 0.181, 0.3931, 0.6079], ["Ga", 0.8746, 0.1235, 0.7699], ["O", 0.0591, 0.2335, 0.9534], ["O", 0.9395, 0.9696, 0.7885], ["O", 0.7307, 0.9551, 0.6359], ["O", 0.4677, 0.7231, 0.5391], ["Ga", 0.5396, 0.1673, 0.6929], ["Ga", 0.5831, 0.8048, 0.5072], ["O", 0.0349, 0.8324, 0.8704], ["O", 0.0399, 0.37, 0.7028], ["Ga", 0.0061, 0.3519, 0.8279]]}, "definitions": "The barrier for holes is the channel's valence edge less the insulator's, and that for electrons is the insulator's conduction edge less the channel's. By our own rule, the glass's valence edge passes over one filled level for every 20 anions, which in oxides usually puts it 0.2 to 0.7 eV under the highest, and with nitrogen can put it further. Its conduction edge passes over up to as many empty levels that are spread over fewer than ten atoms.", "notes_on_the_results": {"why_null": "Most of this design's stacks have no gap, so charge can cross their interfaces and pin the line-up. The mean barriers are left null, as are those of each stack with no gap."}, "run_times": ["r²SCAN and HSE06 on the channel's crystal in our DFT code (8 atoms): 26 s on 16 vCPUs (Intel Xeon).", "melt, quench and vibrations of the glass with PET-MAD, 6 runs (125 atoms): 2,489 to 2,679 s each on 4 vCPUs (AMD EPYC).", "r²SCAN relaxation of the glass in our DFT code, 6 runs (125 atoms): 216 to 1,384 s each on 16 vCPUs (AMD EPYC, Intel Xeon).", "levels of the glass in our DFT code, once with HSE06 and twice with dielectric-dependent PBE0, 6 runs (125 atoms): 397 to 1,315 s each on 16 vCPUs (AMD EPYC, Intel Xeon).", "melt and quench of the insulator on the channel with PET-MAD, 10 runs (239 atoms): 764 to 2,021 s each on 16 vCPUs (AMD EPYC, Intel Xeon).", "r²SCAN relaxation of the stack in our DFT code, 10 runs (239 atoms): 159 to 320 s each on 16 vCPUs (AMD EPYC, Intel Xeon)."]}